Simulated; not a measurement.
{"material": "amorphous C₅₂H₄₈ at 1.716 g/cm³", "nominal_atomic_percent": {"C": 52.0, "H": 48.0}, "how_its_cells_were_made": "Learned potentials (NEPs) cooled 6 melts of about 150 atoms (starting temperature 4000 K) at 8.8 K/ps, at the stated density. Of several coolings of each, the amorphous one of lowest energy was annealed by the learned potential PET-MAD. The amorphous ones were 5 from NEP89. VASP, in r²SCAN+rVV10 without spin, then relaxed each glass's atoms at 0 K. Springs hindered gas molecules from forming while it was hot. The density is an input. So fast a quench leaves far more dangling bonds than a real film has, and the composition may really crystallise or unmix.", "remarks": ["Some of these results are doubtful; see the notes after them."], "cells": 4, "density": {"method": "It's an input.", "g_per_cm3": 1.72}, "pressure": {"method": "The static pressure at that density, in r²SCAN+rVV10 by our DFT code.", "known_error": "It was within 1.5 GPa of VASP's in 19 films. It depends on the quench, and isn't a prediction of a deposited film's stress.", "gpa": 7.0}, "thermal_conductivity": {"method": "Calculated by the harmonic theory of Allen and Feldman, in r²SCAN+rVV10 without spin, by our plane-wave PAW DFT code. That relaxed each cell's atoms again at its volume, to 0.003 eV/Å, and found its force constants by perturbation theory, at 500 eV and the k-point (¼, ¼, ¼). They were interpolated to 4×4×4 wavevectors. The long-ranged forces of the Born charges are left out in every cell, where the filled and empty levels at that k-point, which may be a defect's, lie within 0.5 eV, and the levels there are smeared by 0.05 eV. A mode's diffusivity sums its couplings to the others by the heat flux, and we gave that sum's delta function a Gaussian's standard deviation of 2.5 meV, which is four spacings of the lower half of the modes. The modes have Bose–Einstein statistics, and the structure is frozen at every temperature. Anharmonicity, the long free paths of sound waves, any electrons' heat and a film's interfaces are left out.", "known_error": "It failed its check, and can read far too low. For 17 films of silicon nitride, silicon and carbon at room temperature, it gave a median 0.7 of the measured value, and 0.4 to 1.0 for eight in ten. It told them apart no better than one constant does. Hydrogenated silicon came out at a third of the measured value, and a bulk diamond-like carbon at under a tenth. Three carbon films read 0.8 to 1.5 at room temperature, and 0.4 to 0.9 at 100 K.", "numerical_tests": "In tests on ten networks' cells, more k-points moved the value at 300 K by 1% or less, and the Born charges' forces by up to 3%. Twice the atoms raised silicon's by 11%. VASP's force constants, with our own sum, agreed within about 1% in one cell.", "cautions": ["Some of these results are doubtful; see the notes after them."], "at_300_k_w_per_m_k": 0.886, "its_standard_error_over_the_cells": 0.04, "by_cell_at_300_k_w_per_m_k": {"1": 1.0, "2": 0.853, "3": 0.853, "4": 0.837}, "thermal_diffusivity_at_300_k_mm2_per_s": 0.477, "by_temperature_w_per_m_k": {"100 K": 0.361, "150 K": 0.534, "200 K": 0.675, "250 K": 0.791, "300 K": 0.886, "400 K": 1.03, "500 K": 1.14, "600 K": 1.21}, "notes_on_the_results": {"cautions": ["In cell 1, halving or doubling the Gaussian changes the value at 100 K by 11%."]}}, "minimum_thermal_conductivity": {"method": "Cahill and Pohl's formula, for comparison, with the speeds of sound from Voigt's averages of VASP's r²SCAN+rVV10 elastic constants. For those a learned potential proposed how the ions follow a strain.", "known_error": "For 17 films, the value at 300 K was a median 0.75 of the measured one, and 0.55 to 1.5 for eight in ten. It told them apart no better than one constant does.", "longitudinal_and_transverse_speeds_km_per_s": [8.56, 4.53], "at_300_k_w_per_m_k": 1.8, "at_high_temperature_w_per_m_k": 2.8}, "thermodynamics": {"method": "Our harmonic sums over the same r²SCAN+rVV10 modes of our DFT code, at constant volume.", "known_error": "They weren't checked against measurements. They leave out anharmonicity, expansion, the glass transition and the configurational entropy.", "heat_capacity_j_per_g_k": {"100 K": 0.277, "150 K": 0.478, "200 K": 0.677, "250 K": 0.879, "300 K": 1.08, "400 K": 1.47, "500 K": 1.81, "600 K": 2.09}, "vibrational_entropy_at_300_k_j_per_k_and_mole_of_atoms": 5.56, "zero_point_energy_mev_per_atom": 236.0}, "vibrations": {"method": "Our sums over the same harmonic r²SCAN+rVV10 modes and Allen–Feldman diffusivities of our DFT code, with the cells pooled. A participation ratio is 1 where all atoms share a mode's energy equally.", "known_error": "They weren't checked against measurements. In four cells of various glasses, VASP's wavenumbers agreed within about 5 cm⁻¹ (root mean square). So small a cell describes the lowest band poorly, and overstates a localised mode's participation ratio.", "columns": ["per cent of the modes", "their mean diffusivity in mm²/s", "per cent of the conductivity at 300 K", "their mean participation ratio at Γ"], "by_wavenumber_per_cm": {"0 to 200": [5.7, 0.889, 35.2, 0.28], "200 to 400": [10.3, 0.527, 32.7, 0.33], "400 to 600": [9.2, 0.409, 17.4, 0.35], "600 to 800": [7.9, 0.341, 8.3, 0.26], "800 to 1000": [9.9, 0.187, 3.5, 0.23], "1000 to 1200": [11.1, 0.144, 1.7, 0.24], "1200 to 1400": [15.1, 0.101, 0.9, 0.19], "1400 to 1600": [12.8, 0.066, 0.3, 0.14], "1600 to 1800": [1.9, 0.016, 0.0, 0.04], "2800 to 3000": [1.4, 0.002, 0.0, 0.01], "3000 to 3200": [11.6, 0.004, 0.0, 0.02], "3200 to 3400": [3.0, 0.002, 0.0, 0.01]}}, "notes_on_the_results": {"remarks": ["1 of the 6 melts ended with crystallites or stacked layers, and is left out.", "At this density 1 of the 6 melts ended with a large hole, or with no network that runs through the cell in all three directions, and is left out.", "The cells together hold free molecules, which a real film might lose: 1 C2H6, 1 CH4."]}, "run_times": ["r²SCAN+rVV10 relaxation, perturbation theory and Allen–Feldman sums in our DFT code, 4 runs (150 atoms): 630 to 698 s each on 16 vCPUs (AMD EPYC)."]}